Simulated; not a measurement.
{"formula": "Cr2GeVSe6", "space_group": "R3", "property": "band gap", "method": {"name": "HSE06, without phonons or spin–orbit coupling", "program": "dft", "known_error": "In our tests HSE06 left no gap in two magnets that are measured to have one of about 1 eV or more."}, "notes": ["The calculation keeps the crystal's symmetry, so it could miss a gap that needs orbitals or charges to order, or atoms to pair.", "The remaining notes are on the crystal's structure and ground state.", "Without a U, r²SCAN can turn an insulating sulfide or selenide with moments into a metal, as r²SCAN did GaV₄S₈ in our tests, though most such metals had no gap in HSE06 either.", "r²SCAN can give a metal moments that are too large, or that the real one lacks, and can choose the wrong order."], "values": {"band_gap_eV": 0.0}, "structure": {"cell": {"a": 6.464, "c": 17.231}, "sites": [["Cr", "3a", 0, 0, 0], ["Cr", "3a", 0, 0, 0.4978], ["Ge", "3a", 0, 0, 0.1943], ["V", "3a", 0, 0, 0.6909], ["Se", "9b", 0.0049, 0.6898, 0.0926], ["Se", "9b", 0.0229, 0.3732, 0.2612]], "relaxed_in": "r²SCAN", "starting_structure": "a calculated one from the Alexandria database"}, "ground_state": {"method": "r²SCAN", "program": "dft", "energy_above_hull_meV_per_atom": 101, "band_gap_eV": 0.0, "magnetic_order": "ferromagnetic"}, "notes_on_the_results": {"notes": ["It isn't counted as a half-metal in HSE06: the minority spin has a gap of 1.32 eV, but the Fermi level lies at or beyond its lower edge."]}, "run_times": {"this_property": ["HSE06 single point with band energies, 2 runs (10 atoms, 98 k-points, bands at 7 k-points, spin-polarised): 1.8 to 2.1 min each on 16 vCPUs (AMD EPYC).", "PBEsol+U single point, 6 runs (10 atoms, 16 k-points, spin-polarised): 6 to 12 s each on 4 vCPUs (Intel Xeon), summing to 64 s.", "PBEsol+U search for the lowest filling of the orbitals (10 atoms, 16 k-points, spin-polarised, light settings): 1.9 min on 4 vCPUs (Intel Xeon).", "Together these used 76 vCPU-minutes."]}}